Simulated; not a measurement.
{"formula": "BaIrZn3", "space_group": "Pm-3m", "property": "relaxed structure and formation energy", "method": {"name": "r²SCAN", "program": "dft", "known_error": "On alloys and other crystals with few anions or none in our tests, it missed measured formation enthalpies by 0.05 eV per atom and volumes by 1.5% on average. Its competing phases and elements may have used any of our builds. Put on one zero, their energies agreed within 0.13 meV per atom in nine of ten, but about one magnetic run in fifty ended in another state."}, "notes": ["A learned potential took the relaxation's first steps, and DFT finished it. No distortion of lower symmetry was looked for, except any that an order of spins or orbitals brings, so the crystal may be unstable against one.", "The values with spin–orbit coupling rest on a further run, with no atom moved. All the others leave it out.", "The hull is built from a list of measured and predicted phases of these elements, in the same method. Most of those were relaxed by a learned potential and then loosely by DFT, which in a few left the potential's cell as it was.", "In our tests the cohesive energies of 22 transition metals missed by 0.4 eV per atom on average, and a compound carries its elements' errors in proportion.", "The states at the Fermi level are averaged over about 0.1 eV.", "The formation energy is relative to bcc Ba, fcc Ir and hcp Zn."], "structure": {"cell": {"a": 4.87}, "sites": [["Ba", "1a", 0, 0, 0], ["Ir", "1b", 0.5, 0.5, 0.5], ["Zn", "3c", 0, 0.5, 0.5]], "relaxed_in": "r²SCAN", "before_relaxation": {"source": "a calculated one from the Open Quantum Materials Database", "space_group": "Pm-3m", "cell": {"a": 4.915}, "sites": [["Ba", "1a", 0, 0, 0], ["Ir", "1b", 0.5, 0.5, 0.5], ["Zn", "3c", 0, 0.5, 0.5]]}}, "values": {"formation_energy_eV_per_atom": -0.395, "energy_above_hull_meV_per_atom": 0, "cohesive_energy_eV_per_atom": 3.11, "band_gap_eV": 0.0, "states_at_fermi_level_per_eV_per_atom": 0.5, "unenhanced_sommerfeld_coefficient_mJ_per_K2_per_mol_of_atoms": 1.17, "density_g_per_cm3": 7.56, "volume_Å3_per_atom": 23.1, "magnetic_order": "none", "formation_energy_with_spin_orbit_eV_per_atom": -0.39, "band_gap_with_spin_orbit_eV": 0.0, "states_at_fermi_level_with_spin_orbit_per_eV_per_atom": 0.5, "dimensions_of_bonding": 3, "is_polar": false, "nearest_neighbours_Å": {"Ir–Zn": 2.43, "Ba–Zn": 3.44}, "neighbours": {"Ba": "12 Zn at 3.44 Å [cuboctahedron]", "Ir": "6 Zn at 2.43 Å [octahedron]", "Zn": "2 Ir at 2.43 Å (180° apart), 4 Ba at 3.44 Å and 8 Zn at 3.44 Å"}, "lowest_mixture_of_other_formulas": [{"formula": "Ba3Ir2Zn7", "space_group": "I4/mmm", "share_of_atoms": 0.4, "formation_energy_eV_per_atom": -0.312, "structure_is_from": "Alexandria"}, {"formula": "BaIr2Zn3", "space_group": "Cmcm", "share_of_atoms": 0.4, "formation_energy_eV_per_atom": -0.351, "structure_is_from": "Alexandria"}, {"formula": "BaZn5", "space_group": "Cmcm", "share_of_atoms": 0.2, "formation_energy_eV_per_atom": -0.26, "structure_is_from": "the Materials Project"}], "energy_above_that_mixture_meV_per_atom": -78}, "notes_on_the_results": {"notes": ["Another structure of this formula, one from OQMD in space group Imma, lies 2 meV per atom above the crystal, which counts as a tie, and has nearly the same volume.", "No lower state came from starting with parallel spins."]}, "run_times": {"relaxation_and_ground_state": ["The learned potential PET-MAD, first guess at the structure, which DFT may not use (5 atoms): 16 s on 4 vCPUs (Intel Xeon).", "r²SCAN single point, 5 runs (5 atoms): from 6 s (7×7×7 k-mesh, light settings) to 10 s (5×5×5 k-mesh, spin-polarised) on 4 vCPUs (Intel Xeon), summing to 41 s.", "r²SCAN relaxation (5 atoms, 500 k-points, 4 steps): 8 s on 4 vCPUs (Intel Xeon).", "r²SCAN single point with band energies (5 atoms, 500 k-points, bands at 85 k-points): 20 s on 4 vCPUs (Intel Xeon).", "r²SCAN single point with density of states (5 atoms, 256 k-points, 2,048-point k-mesh for the density of states): 26 s on 4 vCPUs (Intel Xeon).", "r²SCAN+SOC single point with density of states (5 atoms, 256 k-points, 2,048-point k-mesh for the density of states): 11 s on 16 vCPUs (Intel Xeon).", "Together these used 10 vCPU-minutes."]}}